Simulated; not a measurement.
{"material": "amorphous SiO₂/largely crystalline HfO₂ with an oxide layer of 75% Dy and 25% Cs", "family": "dipole layers between amorphous silica and largely crystalline hafnia", "design": {"dopant": "Dy", "codopant": "Cs", "share": 25}, "added_cations_1e14_per_cm2": {"Cs": 1.81, "Dy": 5.44}, "method": "Learned potentials made this structure. NEP89 quenched the two films, and PET-MAD relaxed them, and then, with every mass set to 25 u, melted the middle of the stack at 5000 K, held it at 3200 K for 4.5 ps, cooled it to 1400 K in 9 ps and then to 100 K, and relaxed it. r²SCAN in our DFT code at 500 eV (PAW, Γ point, dipole correction) then relaxed it for up to 12 steps, towards 0.12 eV/Å. Atoms tagged 0 stayed where the potentials put them, and those tagged 2 moved as one body. The undoped stacks' and crystalline oxides' values were calculated beforehand in our DFT code, with the same PAW files. A threshold shift is the vacuum step of a blank, which is the same stack with a layer of HfO₂, less this stack's. The learned potential is poor for open 4f shells, so it melted Y in place of Dy, and only the DFT relaxation tells the two apart. There Dy is trivalent, with its 4f electrons held in the core, so their levels are left out of the gap.", "check_against_measurements": "This method missed its check: for six elements, differences between mean shifts were 0.32 V off, where 0.25 was allowed and predicting no change gives 0.44. That supports a large change's direction, and not its size. The other quantities are unchecked. No measured shift was compared for Cs. Measured with Dy alone, in other stacks: about −0.25 V from a 1 nm cap, of which an unknown share reached the interface (Van Elshocht et al., Journal of Vacuum Science and Technology B 27, 209, 2009).", "limits": "There is no silicon channel, gate metal or fixed charge, and the layer was put at the interface by hand. The potentials have no explicit long-range electrostatics. PET-MAD's energies favour large dipoles more than r²SCAN's do, so it probably exaggerates differences between layers. The slab's free faces can set its gap. The melt's height is fixed by an assumed volume for each oxide, which the added thickness mostly repeats.", "note": "This is one small glass. Its step scatters from glass to glass by 0.6 to 1.2 V, depending on the layer, so only the mean of many is a prediction. A state's shares are as our DFT code divides it among the atoms, and another division would give other shares.", "caution": "Some of these results are doubtful; see the notes after them.", "zero_of_the_shifts": "The blank only adds HfO₂ to HfO₂, which should shift nothing, yet its vacuum step lies 0.26 ± 0.05 V from that of the stack with no layer, for an unknown cause. So the zero of these shifts is unsure by about that much, and those from the blank were mostly more negative than the measured ones.", "threshold_shift_of_all_cells_V": {"mean": -0.76, "standard_error": 0.079, "cells": 125, "mean_from_the_stack_with_no_layer": -0.489}, "r2SCAN": {"vacuum_step_hafnia_less_silica_eV": -0.131, "slab_gap_eV": 4.243, "highest_filled_state_shares": {"O": 0.95, "Si": 0.0, "Hf": 0.04, "Cs": 0.0, "Dy": 0.0}, "lowest_empty_state_shares": {"O": 0.7, "Si": 0.19, "Hf": 0.01, "Cs": 0.02, "Dy": 0.07}, "threshold_shift_V": -1.284, "largest_force_left_eV_per_angstrom": 0.615, "dopants": {"Cs": {"effective_coordination_number": 6.23, "oxygen_bond_angstrom": 3.229, "share_of_its_oxygens_on_Si": 0.38, "share_of_its_oxygens_on_Hf": 0.62}, "Dy": {"effective_coordination_number": 4.77, "oxygen_bond_angstrom": 2.212, "share_of_its_oxygens_on_Si": 0.45, "share_of_its_oxygens_on_Hf": 0.5}}, "Si_O_Si_bridges": 44, "oxygens_on_one_Si": 8, "O_O_bonds": 0}, "structure_from_the_learned_potentials": {"cell_angstrom": [10.5, 10.5, 29.0], "elements": "O O O O O Si Si O Si Si Si O Si Si O O O Si O Si Si O O Si Si Si O O O O O Si O O O O O O O O Si O O O Si O O O O O O O O Si O O O Si Si O Si Si Si O Si O Si O O O O O Hf O O O Hf O Hf O O O O O O O Hf O O O Hf Hf O O O O Hf O O O O O O Hf Hf O Hf O Hf O O Hf O O Hf Hf O O Hf O Hf O Hf O Hf O Hf O O Hf O Hf O O Hf O O O O O O O Hf Hf Cs Dy Dy O O O Dy Dy O O Dy O O Dy O O O Cs", "tags": "101011000000111100101101001100010011001110100001010111001011010010110110211222221212112212212221212111111112222111222112211211122212121221211211111111111111111111", "positions_angstrom": [[9.644, 7.713, 9.992], [6.463, 9.793, 5.014], [8.572, 6.287, 11.896], [7.145, 3.904, 5.395], [6.254, 5.143, 12.427], [9.218, 0.974, 8.687], [5.062, 9.721, 5.852], [4.737, 3.018, 5.938], [2.286, 0.317, 5.932], [1.471, 7.931, 7.201], [6.609, 5.971, 8.288], [3.157, 4.156, 7.668], [2.362, 6.405, 11.164], [9.762, 6.318, 10.811], [1.239, 8.345, 8.758], [3.051, 5.889, 12.487], [5.326, 6.929, 7.913], [5.747, 4.28, 6.13], [2.989, 7.89, 10.793], [3.699, 2.698, 7.128], [0.219, 8.92, 9.861], [7.521, 1.799, 11.859], [3.79, 0.089, 5.296], [6.412, 1.888, 15.072], [8.681, 3.822, 5.963], [6.807, 9.943, 8.282], [9.846, 10.279, 9.591], [6.283, 7.645, 11.756], [4.597, 8.189, 5.743], [6.177, 4.528, 7.681], [0.676, 4.201, 8.307], [3.819, 1.688, 9.851], [8.748, 3.639, 7.583], [8.982, 10.395, 5.075], [0.73, 6.392, 11.483], [6.828, 5.897, 9.872], [1.889, 9.407, 6.644], [8.011, 6.479, 7.567], [9.637, 2.313, 9.557], [7.609, 0.847, 8.619], [2.191, 4.14, 8.971], [4.516, 2.015, 8.347], [5.456, 2.44, 16.253], [9.978, 0.842, 7.291], [9.97, 1.032, 5.676], [5.452, 10.163, 7.392], [8.366, 7.775, 5.252], [2.533, 2.757, 9.83], [2.732, 6.909, 6.949], [1.061, 9.481, 11.171], [0.962, 0.732, 5.068], [6.926, 0.338, 15.252], [3.265, 0.163, 10.255], [2.761, 9.448, 11.317], [9.45, 2.54, 5.316], [2.49, 1.681, 6.806], [8.318, 9.416, 11.796], [7.912, 9.303, 5.593], [6.838, 9.142, 11.317], [6.569, 9.216, 9.691], [9.066, 6.73, 6.307], [6.999, 6.15, 11.467], [4.341, 6.862, 6.603], [4.889, 5.607, 5.698], [6.003, 1.434, 12.093], [9.337, 5.275, 5.625], [9.72, 3.816, 8.863], [4.925, 2.014, 11.007], [0.046, 7.358, 6.637], [2.499, 5.44, 9.86], [9.455, 4.971, 9.944], [7.828, 9.237, 7.227], [9.459, 9.448, 22.446], [1.069, 4.429, 18.618], [6.628, 2.75, 19.567], [0.072, 0.698, 22.166], [6.79, 7.697, 23.537], [5.639, 2.447, 23.976], [4.2, 2.446, 22.456], [2.831, 9.439, 23.918], [9.146, 9.549, 20.257], [0.387, 5.948, 23.982], [1.438, 2.437, 20.066], [5.64, 5.951, 23.976], [6.683, 6.03, 19.838], [1.183, 7.416, 18.539], [6.791, 4.198, 23.542], [2.83, 5.942, 23.93], [9.063, 0.776, 18.311], [0.072, 4.196, 22.169], [9.456, 2.448, 22.448], [2.752, 7.756, 19.794], [2.794, 0.696, 21.971], [5.32, 4.196, 22.16], [2.831, 2.438, 23.935], [4.128, 7.646, 18.363], [9.458, 5.948, 22.445], [3.993, 2.383, 20.301], [0.387, 2.445, 23.986], [3.888, 3.912, 18.175], [9.136, 2.46, 20.303], [3.796, 0.722, 18.274], [6.007, 7.887, 14.711], [5.067, 2.31, 18.296], [10.291, 5.984, 18.432], [9.837, 9.376, 16.545], [10.383, 9.526, 18.585], [5.321, 7.694, 22.15], [4.202, 5.944, 22.455], [2.797, 7.684, 21.97], [8.078, 2.451, 23.914], [7.614, 7.801, 19.84], [3.935, 9.475, 20.251], [3.412, 5.906, 20.346], [1.539, 7.693, 23.555], [1.538, 4.193, 23.562], [8.047, 4.198, 21.957], [9.342, 5.895, 20.311], [5.146, 7.145, 16.582], [8.047, 0.702, 21.957], [6.788, 0.698, 23.539], [10.102, 2.74, 16.608], [2.477, 0.698, 19.83], [8.078, 9.448, 23.906], [2.761, 4.051, 19.791], [1.035, 0.747, 18.27], [7.72, 0.772, 19.793], [2.795, 4.185, 21.978], [0.388, 9.445, 23.983], [4.204, 9.444, 22.448], [6.381, 0.658, 18.238], [1.54, 0.694, 23.557], [4.575, 9.217, 16.429], [0.075, 7.698, 22.161], [7.734, 4.387, 19.957], [5.64, 9.448, 23.969], [8.079, 5.951, 23.909], [1.429, 9.442, 19.985], [8.049, 7.695, 21.954], [6.57, 9.493, 20.105], [6.863, 5.953, 16.398], [5.318, 0.698, 22.154], [10.408, 2.484, 18.621], [5.13, 9.568, 18.47], [1.205, 7.97, 14.561], [5.08, 9.794, 14.429], [4.872, 6.364, 13.483], [7.771, 2.73, 14.962], [8.858, 4.27, 18.314], [9.078, 7.732, 18.449], [8.242, 7.82, 16.408], [9.394, 0.737, 11.954], [5.486, 1.756, 13.657], [3.94, 6.176, 15.41], [8.414, 4.395, 16.199], [5.862, 10.248, 12.075], [10.11, 0.699, 13.853], [9.232, 0.908, 15.742], [9.765, 6.112, 16.434], [6.655, 8.237, 17.86], [3.294, 9.552, 12.829], [2.461, 3.594, 15.586]]}, "structure_after_r2SCAN": {"cell_angstrom": [10.5, 10.5, 29.0], "elements": "O O O O O Si Si O Si Si Si O Si Si O O O Si O Si Si O O Si Si Si O O O O O Si O O O O O O O O Si O O O Si O O O O O O O O Si O O O Si Si O Si Si Si O Si O Si O O O O O Hf O O O Hf O Hf O O O O O O O Hf O O O Hf Hf O O O O Hf O O O O O O Hf Hf O Hf O Hf O O Hf O O Hf Hf O O Hf O Hf O Hf O Hf O Hf O O Hf O Hf O O Hf O O O O O O O Hf Hf Cs Dy Dy O O O Dy Dy O O Dy O O Dy O O O Cs", "tags": "101011000000111100101101001100010011001110100001010111001011010010110110211222221212112212212221212111111112222111222112211211122212121221211211111111111111111111", "positions_angstrom": [[9.582, 7.623, 9.97], [6.463, 9.793, 5.014], [8.567, 6.284, 11.913], [7.145, 3.904, 5.395], [6.299, 5.228, 12.563], [9.142, 0.966, 8.638], [5.062, 9.721, 5.852], [4.737, 3.018, 5.938], [2.286, 0.317, 5.932], [1.471, 7.931, 7.201], [6.609, 5.971, 8.288], [3.157, 4.156, 7.668], [2.366, 6.448, 11.121], [9.766, 6.268, 10.843], [1.158, 8.358, 8.734], [3.247, 5.787, 12.253], [5.326, 6.929, 7.913], [5.747, 4.28, 6.13], [2.852, 7.998, 10.811], [3.699, 2.698, 7.128], [0.058, 8.89, 9.783], [7.361, 1.834, 11.811], [3.79, 0.089, 5.296], [5.776, 2.148, 14.886], [8.681, 3.822, 5.963], [6.807, 9.943, 8.282], [9.6, 10.167, 9.469], [6.273, 7.669, 11.748], [4.597, 8.189, 5.743], [6.177, 4.528, 7.681], [0.676, 4.201, 8.307], [3.712, 1.705, 9.771], [8.748, 3.639, 7.583], [8.982, 10.395, 5.075], [0.738, 6.362, 11.511], [6.823, 5.897, 9.885], [1.889, 9.407, 6.644], [8.011, 6.479, 7.567], [9.623, 2.269, 9.535], [7.538, 0.908, 8.528], [2.184, 4.203, 8.953], [4.516, 2.015, 8.347], [4.634, 2.811, 15.802], [9.978, 0.842, 7.291], [9.97, 1.032, 5.676], [5.452, 10.163, 7.392], [8.366, 7.775, 5.252], [2.484, 2.827, 9.809], [2.732, 6.909, 6.949], [0.85, 9.56, 11.05], [0.962, 0.732, 5.068], [6.336, 0.629, 15.178], [3.087, 0.202, 10.07], [2.527, 9.568, 11.176], [9.45, 2.54, 5.316], [2.49, 1.681, 6.806], [8.219, 9.505, 11.893], [7.912, 9.303, 5.593], [6.766, 9.181, 11.344], [6.609, 9.232, 9.694], [9.066, 6.73, 6.307], [6.975, 6.175, 11.501], [4.341, 6.862, 6.603], [4.889, 5.607, 5.698], [5.839, 1.458, 11.976], [9.337, 5.275, 5.625], [9.728, 3.792, 8.867], [4.829, 2.033, 10.864], [0.046, 7.358, 6.637], [2.434, 5.582, 9.724], [9.467, 4.894, 10.002], [7.828, 9.237, 7.227], [8.349, 10.059, 21.961], [0.038, 5.097, 18.255], [5.595, 3.341, 19.071], [-1.039, 1.309, 21.681], [5.68, 8.308, 23.052], [4.529, 3.059, 23.491], [3.089, 3.057, 21.971], [1.721, 10.05, 23.434], [8.087, 10.168, 19.785], [-0.724, 6.559, 23.497], [0.426, 3.04, 19.583], [4.529, 6.562, 23.491], [5.624, 6.583, 19.204], [0.183, 8.01, 18.075], [5.681, 4.809, 23.057], [1.719, 6.554, 23.445], [8.081, 1.407, 17.828], [-1.038, 4.807, 21.684], [8.346, 3.059, 21.964], [1.697, 8.354, 19.37], [1.684, 1.307, 21.486], [4.209, 4.807, 21.675], [1.72, 3.049, 23.45], [3.167, 8.175, 18.053], [8.347, 6.559, 21.96], [2.954, 2.964, 19.79], [-0.723, 3.056, 23.501], [2.861, 4.46, 17.63], [8.079, 3.087, 19.824], [2.796, 1.264, 17.771], [5.512, 8.349, 14.505], [4.058, 2.866, 17.829], [9.25, 6.617, 17.946], [8.99, 9.905, 16.122], [9.376, 10.117, 18.161], [4.21, 8.305, 21.666], [3.092, 6.555, 21.97], [1.686, 8.295, 21.485], [6.968, 3.063, 23.429], [6.599, 8.341, 19.356], [2.871, 10.088, 19.782], [2.373, 6.494, 19.879], [0.429, 8.304, 23.07], [0.427, 4.804, 23.077], [6.937, 4.809, 21.472], [8.227, 6.534, 19.813], [4.227, 7.54, 16.437], [6.936, 1.313, 21.472], [5.678, 1.31, 23.054], [9.363, 3.434, 16.176], [1.456, 1.295, 19.327], [6.968, 10.06, 23.422], [1.756, 4.661, 19.286], [0.026, 1.348, 17.767], [6.718, 1.347, 19.316], [1.684, 4.797, 21.493], [-0.722, 10.057, 23.498], [3.094, 10.055, 21.963], [5.361, 1.206, 17.823], [0.429, 1.305, 23.072], [3.613, 9.572, 16.049], [-1.035, 8.31, 21.676], [6.707, 4.964, 19.44], [4.529, 10.059, 23.484], [6.969, 6.563, 23.424], [0.384, 10.054, 19.533], [6.939, 8.307, 21.469], [5.536, 10.025, 19.642], [5.841, 6.23, 15.846], [4.207, 1.309, 21.669], [9.428, 3.136, 18.196], [4.124, 10.126, 18.054], [0.764, 8.598, 14.646], [4.462, 10.138, 14.19], [4.818, 6.458, 13.638], [7.094, 3.03, 14.733], [7.874, 4.856, 17.796], [8.088, 8.361, 17.979], [7.289, 8.512, 15.87], [9.271, 0.872, 11.819], [5.072, 1.868, 13.384], [3.134, 6.758, 15.056], [7.612, 4.929, 15.645], [5.693, 10.277, 11.965], [9.88, 1.221, 13.692], [8.675, 1.481, 15.42], [8.78, 6.762, 15.958], [5.71, 8.77, 17.405], [2.896, 9.91, 12.668], [1.642, 4.096, 14.879]]}, "notes_on_the_results": {"known_limit": "Where our DFT code holds a lanthanide's 4f shell in the core, it uses pslibrary's PAW files with an added f projector. That projector was set by agreement with VASP, so a repeat in VASP isn't wholly independent. "}, "run_times": ["melt and quench of 2 cells with the learned potential PET-MAD, 64 runs (162 atoms): 1,912 to 5,877 s each on 4 vCPUs (AMD EPYC, Intel Xeon).", "r²SCAN relaxation in our DFT code, 126 runs (162 atoms): 134 to 1,678 s each on 16 vCPUs (AMD EPYC, Intel Xeon).", "HSE06 single point in our DFT code, 4 runs (162 atoms): 499 to 772 s each on 16 vCPUs (AMD EPYC)."]}